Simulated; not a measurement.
{"formula": "Sc2C", "space_group": "R-3m", "property": "magnetic moments under pressure", "method": {"name": "r²SCAN, from cells of slightly less and more volume with the shape and atoms relaxed, at 0 K", "program": "dft", "known_error": "In our tests of r²SCAN on three strongly magnetic metals, the net moment's fall with pressure was within 12% of the measured one in two of them, but three times too small in YFe₂, and in 29 crystals whose d ln m/d ln V was 1 or more, another meta-GGA found no magnetic order in half, and typically differed by a factor of two in the rest."}, "caution": "The crystal's structure or ground state is in some doubt; see the notes after the results.", "structure": {"cell": {"a": 3.333, "c": 16.594}, "sites": [["Sc", "6c", 0, 0, 0.2593], ["C", "3a", 0, 0, 0]], "relaxed_in": "r²SCAN", "starting_structure": "a calculated one from the Open Quantum Materials Database"}, "values": {"log_moment_slope_with_log_volume": 4.72, "hydrostatic_bulk_modulus_GPa": 82.1}, "ground_state": {"method": "r²SCAN", "program": "dft", "energy_above_hull_meV_per_atom": 0, "magnetic_order": "ferromagnetic", "kind_of_order_is_decided_in_this_method": false}, "notes_on_the_results": {"notes": ["With 2% less and more volume (steps of 0.02 in ln V), and the shape and atoms relaxed, in the same magnetic order, the pressure changes by +1.72 and −1.56 GPa, which is a bulk modulus of 82.1 GPa. Each 1% of volume changes a by 0.25% and c by 0.49%.", "The integral of the spin density's size, which is 0.09 μB per atom, changes by −8.83% when squeezed and by +10.03% when stretched, so d ln m/d ln V is 4.72. The net moment changes by −0.020 and +0.024 μB per formula unit.", "The remaining notes are on the crystal's structure and ground state.", "Learned potentials relaxed some other structures of this formula and put them higher, and DFT didn't calculate them, so one may still be lower.", "The magnetic order is undecided, since the lowest states are too close to rank with confidence. DFT often gives a metal weak moments that the real one lacks, so this one's may not be real."]}, "run_times": {"this_property": ["r²SCAN relaxation in a fixed cell, 5 runs (3 atoms, 4,000 k-points, spin-polarised): from 9 s (1 step) to 19 s (3 steps) on 16 vCPUs (AMD EPYC), summing to 73 s."]}}